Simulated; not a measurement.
{"formula": "TiRhSi", "space_group": "P-62m", "property": "optical response and colour of a metal", "method": {"name": "r²SCAN", "program": "dft", "known_error": "In our tests on 21 metals, its reflectance near 633 nm missed the measured one by 4 percentage points in the median, but by 19 to 28 in copper, TiN and AuAl₂, and in an earlier test by 38 in VN."}, "notes": ["The spectrum is that of independent particles, without local fields or spin–orbit coupling. The free electrons' damping isn't calculated, but taken as 0.1 eV. The transitions between bands are smeared by 0.1 eV, and their lifetimes, which would smooth peaks and dips, are left out.", "A reflectance is a flat surface's at normal incidence, and the colour is that of its mirror reflection in daylight. They and ε are means over polarisations. The film is free-standing and has that mean ε, and the sunlight is AM1.5G. The sphere is far smaller than the wavelength, and a value for a range is a mean over photon energy. The dip is the lowest clear local minimum from 390 to 750 nm, and its place is only rough.", "The lowest plasmon is taken as the first energy at which ε₁ rises through zero with an ε₂ under 2, or under 5 if that zero is sharp. The strongest peak of energy loss can lie far higher. Over 8 eV ε₁ often grazes zero, so the plasmon can be many eV wide, and another zero could have counted. Its energy hasn't been tested against measurement."], "caution": "The crystal's structure or ground state is in some doubt; see the notes after the results.", "values": {"unscreened_plasma_energy_of_free_electrons_eV": 2.43, "least_unscreened_plasma_energy_over_polarisations_eV": 1.86, "polarisation_of_plasmon_and_onset": "along c", "lowest_plasmon_eV": 19.09, "interband_onset_eV": null, "reflectance_percent": {"450 nm": 51, "550 nm": 49, "633 nm": 54, "650 nm": 55}, "permittivity_at_633_nm": {"ε1": 4.0, "ε2": 24}, "dip_in_reflectance": {"wavelength_nm": 520, "reflectance_percent": 48}, "interband_ε2": {"0.5 eV": 50, "0.75 eV": 35, "1 eV": 28, "1.25 eV": 31, "1.5 eV": 30, "2 eV": 23, "3 eV": 21, "5 eV": 8.7}, "colour_CIELAB": {"L*": 76, "a*": 5, "b*": -1, "C*": 5}, "sunlight_absorbed_by_an_opaque_piece_percent": 45, "daylight_through_a_10_nm_film_percent": 22, "width_of_hyperbolic_range_eV": 0.0, "absorption_of_a_small_sphere_in_water_um2_per_um3": {"400 to 700 nm": 11, "700 to 1350 nm": 3.9}, "mean_interband_ε2_from_800_to_2500_nm": 33}, "structure": {"cell": {"a": 6.277, "c": 3.773}, "sites": [["Ti", "3f", 0.4284, 0, 0], ["Rh", "3g", 0.748, 0, 0.5], ["Si", "1a", 0, 0, 0], ["Si", "2d", "1/3", "2/3", 0.5]], "relaxed_in": "r²SCAN", "starting_structure": "a calculated one from the Alexandria database"}, "ground_state": {"method": "r²SCAN", "program": "dft", "energy_above_hull_meV_per_atom": 22, "magnetic_order": "none"}, "notes_on_the_results": {"notes": ["The free electrons' plasma energy is 2.43 eV (1.9 across c and 3.3 along c). The plasmon is given for light polarised along c, where the crystal conducts best. That polarisation's ε₁ first rises through zero at 0.80 eV, but with an ε₂ of 32 that is too damped to count as a plasmon. The lowest zero that is sharp, or has little loss, is the plasmon at 19.09 eV. By axis, the lowest plasmons are: 7.37 eV (a zero at 0.25 eV is too damped) across c and none under 8 eV (a zero at 0.80 eV is too damped) along c.", "For light polarised along c, the ε₂ of the transitions between bands is already over 1 at 0.3 eV, the lowest energy that is looked at, so no onset is given. A clear window, in which it stays under 1 just above the plasmon, is looked for only where the plasmon lies under 5 eV.", "At 633 nm, by axis, ε is 6.1 + 27i across c and −0.14 + 17i along c. Depending on the polarisation, it reflects 56% across c and 51% along c, a contrast of 5 points.", "The absorption of a small sphere of it in water has no strong, clear peak between 0.5 and 5 eV, but rises to 55 μm² per μm³ by 5 eV. The sphere's plasmon needs ε₁ near −3.5 and a small ε₂.", "From 7.37 eV to 8 eV, the highest that is looked at, ε₁ is negative for one polarisation and positive for another, and that is the widest of several such stretches. But to count as hyperbolic it has to be larger in size than ε₂ in both, and no such range is 0.05 eV wide. Within that stretch it comes nearest at 7.57 eV, where ε is 0.71 + 5.3i across c and −0.69 + 5.1i along c.", "The remaining notes are on the crystal's structure and ground state.", "The crystal lies 22 meV per atom above another structure of this formula, one from the Materials Project in space group Pnma."]}, "run_times": {"this_property": ["r²SCAN single point with independent-particle optics (9 atoms, 588 k-points, 122 bands, k·p interpolation between the k-points): 80 s on 4 vCPUs (Intel Xeon)."]}}